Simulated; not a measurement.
{"formula": "Sn(SCN)F", "space_group": "Pnma", "property": "Seebeck coefficient against doping and temperature", "of": {"carriers": "holes"}, "method": {"name": "Boltzmann equation at a constant relaxation time, on r²SCAN's bands with spin–orbit coupling and without rVV10", "program": "The DFT code and BoltzTraP2 26.3.1", "known_error": "In our only tests with gaps over 1 eV in r²SCAN, on three oxides and TiCoSb, whose gaps reach 2.2 eV, it fell short of all 14 measured coefficients, typically by a third. Our checks add no k-points between the lines that a note describes, so a value can occasionally be off by several times what they show, above all where many bands cross near an edge, as in a supercell."}, "notes": ["Each mass is that of one parabolic band with as many holes and the same conductivity or Seebeck coefficient.", "The values without an axis are for grains of all orientations side by side.", "While one sign of carrier conducts, the coefficient depends on how the relaxation time changes with energy, and not on its length. The second set of values has scattering in proportion to the density of states, which in doped crystals missed measurements by more, nearly always falling short, and sometimes had the wrong sign.", "The highest power factor is sought among the dopings of 10¹⁷ to 10²¹ per cm³ that give the coefficient the carriers' own sign, and leave the Fermi level within 0.5 eV of the gap.", "Doping only moves the Fermi level in the static crystal's bands, which is crude at 10²¹ per cm³. Phonon drag and polarons are left out, and whether the crystal can be so doped or so heated isn't calculated.", "The remaining notes are on the crystal's structure and ground state.", "The gap in r²SCAN+rVV10 is typically 20 to 30% too narrow, by our tests."], "structure": {"cell": {"a": 7.601, "b": 4.292, "c": 11.903}, "sites": [["Sn", "4c", 0.1329, 0.25, 0.1013], ["C", "4c", 0.4314, 0.25, 0.8929], ["N", "4c", 0.3145, 0.25, 0.9575], ["S", "4c", 0.0862, 0.25, 0.7002], ["F", "4c", 0.4215, 0.25, 0.5272]], "relaxed_in": "r²SCAN+rVV10", "starting_structure": "a calculated one from the Materials Project"}, "values": {"net_doping_per_cm3": [1e+18, 1e+19, 1e+20, 1e+21], "seebeck_coefficient_microvolt_per_K": {"300 K": [600, 404, 219, 75], "600 K": [698, 499, 304, 124], "900 K": [744, 546, 348, 158]}, "seebeck_coefficient_with_scattering_by_density_of_states_microvolt_per_K": {"300 K": [512, 317, 144, 42], "600 K": [626, 428, 237, 78], "900 K": [685, 487, 291, 112]}, "seebeck_coefficient_by_axis_microvolt_per_K": {"a": {"300 K": [590, 394, 210, 76], "600 K": [695, 497, 302, 127], "900 K": [745, 547, 350, 162]}, "b": {"300 K": [598, 402, 218, 71], "600 K": [693, 495, 299, 116], "900 K": [739, 541, 343, 154]}, "c": {"300 K": [630, 433, 238, null], "600 K": [712, 514, null, null], "900 K": [null, null, null, null]}}, "conductivity_over_relaxation_time_1e18_per_ohm_m_s": {"300 K": [0.025, 0.24, 2.4, 20], "600 K": [0.021, 0.21, 2.1, 18], "900 K": [0.018, 0.18, 1.7, 15]}, "conductivity_over_relaxation_time_by_axis_1e18_per_ohm_m_s": {"a": {"300 K": [0.029, 0.29, 2.7, 22], "600 K": [0.023, 0.23, 2.3, 20], "900 K": [0.02, 0.2, 1.9, 17]}, "b": {"300 K": [0.032, 0.32, 3.1, 26], "600 K": [0.027, 0.27, 2.7, 22], "900 K": [0.022, 0.22, 2.2, 19]}, "c": {"300 K": [0.012, 0.13, 1.3, null], "600 K": [0.013, 0.13, null, null], "900 K": [null, null, null, null]}}, "fermi_level_below_the_valence_band_top_eV": {"300 K": [-0.11, -0.05, 0.02, 0.14], "600 K": [-0.28, -0.17, -0.04, 0.12], "900 K": [-0.49, -0.31, -0.13, 0.08]}, "conductivity_mass_in_electron_masses": {"300 K": [1.1, 1.1, 1.2, 1.4], "600 K": [1.3, 1.3, 1.4, 1.6], "900 K": [1.6, 1.6, 1.6, 1.8]}, "seebeck_mass_in_electron_masses": {"300 K": [2.3, 2.3, 2.4, 2.6], "600 K": [2.4, 2.4, 2.4, 2.3], "900 K": [2.3, 2.3, 2.3, 2.2]}, "highest_power_factor_over_relaxation_time_1e10_W_per_m_K2_s": {"300 K": 14, "600 K": 30, "900 K": 39}, "doping_at_that_power_factor_per_cm3": {"300 K": 3e+20, "600 K": 6e+20, "900 K": 8e+20}, "seebeck_coefficient_at_that_power_factor_microvolt_per_K": {"300 K": 134, "600 K": 166, "900 K": 179}, "gap_of_these_bands_eV": 2.97}, "ground_state": {"method": "r²SCAN+rVV10", "program": "dft", "energy_above_hull_meV_per_atom": 247, "magnetic_order": "none"}, "notes_on_the_results": {"notes": ["The bands have a gap of 2.97 eV, against a gap of 2.99 eV without spin–orbit coupling.", "Within 0.3 eV of their top, the valence bands have maxima at Γ (one valley), at a point near k = (0, 0.37, 0) (2 valleys, 0.03 eV lower) and at the zone-boundary point k = (0, 0.5, 0.5) (one valley, 0.12 eV lower). Here k is in the reciprocal axes of the conventional cell. Valleys with a barrier of under 15 meV between them count as one. Where two bands cross, the interpolation can make the crossing look like a valley.", "The sums count the calculated bands' states within 1.2 eV of the band edges, with BoltzTraP2's limit on the Fermi function's argument (fd._FD_XMAX) set to 60. For the second set, our script finds the mean squared velocity at each energy in bins of 0.005 meV, on up to eight randomly shifted k-meshes.", "BoltzTraP2 interpolated the bands from 403 k-points that symmetry leaves distinct, and misses further points near the edges by about 3 meV. The crystal's lattice planes lie up to 11.9 Å apart, so each k-point near a band edge was put on a line of 12 across the zone, at right angles to those planes. As a check, the sums were repeated with lines of half as many, and with a Fourier series that is smoother from one line to the next, each time with other random shifts. That changes the given tables of Seebeck coefficients and conductivities by 5% or less, with a coefficient's size taken as at least 86 μV/K and at most 500. Any that it changes by over 5%, or doesn't give, is null, as is an axis's coefficient wherever its conductivity is. So is any mass or power factor that rests on one, or itself changes by over 10%, or whose best doping isn't settled."]}, "run_times": {"this_property": ["r²SCAN single point, 2 runs (20 atoms): 13 s (30 k-points) and 24 s (120 k-points) on 4 vCPUs (AMD EPYC).", "r²SCAN single point with band energies, 2 runs (20 atoms, 30 k-points): 9 s (bands at 27 k-points) and 11 s (bands at 67 k-points) on 16 vCPUs (AMD EPYC).", "r²SCAN single point with band energies (20 atoms, 30 k-points, bands at 10 k-points): 15 s on 4 vCPUs (AMD EPYC).", "r²SCAN+SOC single point with band energies, 3 runs (20 atoms, 30 k-points): from 24 s (bands at 30 k-points) to 71 s (bands at 150 k-points) on 16 vCPUs (AMD EPYC), summing to 2.1 min.", "r²SCAN+SOC single point with band energies (20 atoms, 30 k-points, bands at 182 k-points): 1.7 min on 16 vCPUs (Intel Xeon).", "BoltzTraP2, band interpolation and Boltzmann transport, 3 runs (20 atoms, 14 bands): from 15 s (403 irreducible k-points) to 18 s (280 irreducible k-points) on 4 vCPUs (Intel Xeon), summing to 50 s.", "BoltzTraP2, band interpolation and search for valleys (20 atoms, 14 bands, 227 irreducible k-points): 2 s on 4 vCPUs (Intel Xeon).", "Together these used 74 vCPU-minutes."]}}